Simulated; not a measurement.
{"formula": "Y2SiO5", "space_group": "C2/c", "property": "point defect", "of": {"defect": "Cl on O's site", "site": ["O", "8f", 0.0898, 0.4978, 0.1415]}, "method": {"name": "HSE06 supercell at one k-point, with the atoms relaxed from where r²SCAN left them after a search in PBEsol, and corrected for its size, with r²SCAN's changes of energy in a larger supercell of 192 atoms", "program": "VASP 6.6.1, with our DFT code for the band gap and the permittivities, and pydefect 0.10.1 for the correction", "known_error": "Twenty donors' levels were 0.13 eV from measured ones on average, but the eight deeper than 0.1 eV were 0.3 off and the worst 1.2; those tests had no larger supercell and no relaxation in the hybrid."}, "notes": ["The remaining notes are on the crystal's structure and ground state.", "The gap in r²SCAN is typically 20 to 30% too narrow, by our tests."], "caution": "Some of these results are doubtful; see the notes after them.", "structure": {"cell": {"a": 14.431, "b": 6.739, "c": 10.426, "beta": 122.2}, "sites": [["Y", "8f", 0.0367, 0.2446, 0.4653], ["Y", "8f", 0.1416, 0.1234, 0.8352], ["Si", "8f", 0.1814, 0.4094, 0.3075], ["O", "8f", 0.0178, 0.0954, 0.8974], ["O", "8f", 0.0898, 0.4978, 0.1415], ["O", "8f", 0.1191, 0.2133, 0.3206], ["O", "8f", 0.2036, 0.1466, 0.6751], ["O", "8f", 0.2005, 0.4319, 0.9371]], "relaxed_in": "r²SCAN", "starting_structure": "a measured one from the Crystallography Open Database"}, "values": {"host_band_gap_eV": 6.5, "stable_charges": [1, -1], "transition_levels": [{"charges": "+1/-1", "above_valence_band_eV": 4.7, "below_conduction_band_eV": 1.8}]}, "ground_state": {"method": "r²SCAN", "program": "our DFT code", "energy_above_hull_meV_per_atom": 0, "magnetic_order": "none"}, "notes_on_the_results": {"notes": ["Charges from +1 to −1 were calculated, in a supercell of 96 atoms whose images lie 10.4 Å apart. There, at one mean-value k-point, away from Γ, VASP relaxed 32 defect structures with PBEsol, and then, with r²SCAN, the best at each charge that the defect held. A relaxation stops, often at its first step in the second functional, once it is predicted to gain under 4 meV more in the first or 8 meV in the second, and that gain is counted. One that runs out of steps may have up to 50 meV left. The size correction (after Kumagai and Oba) uses a static permittivity of 10.0 to 12.0 by axis. Each of three sites of O had its own search through the charges. The numbers here are for the site O2, on which the defect costs least in r²SCAN, to within 0.05 eV, at a charge of −1. Of the five sites that O has, only three were calculated.", "VASP then relaxed the perfect cell and three of the defect's structures in HSE06, on the same lattice. The perfect cell's atoms moved by up to 0.06 Å, which gained 0.08 eV, and the defect's structures were given the same moves beforehand. The valence-band top is the perfect cell's highest level, moved by r²SCAN's step from its k-point to the true top. The gap of 6.50 eV is HSE06's by our DFT code on r²SCAN's structure, less the 0.01 eV by which relaxing narrowed it at the cell's k-point.", "With r²SCAN, VASP also relaxed the states that are stable or nearly so in a larger supercell, of 192 atoms whose images lie 13.5 Å apart, and corrected them likewise. That changed their energies by −0.01 eV at +1, −0.06 eV at 0 and 0.00 eV at −1. HSE06 wasn't run in that cell, and its energies at those charges are given the same changes.", "As the Fermi level rises through the gap, the defect's charge goes from +1 to −1. (+1/−1) lies 4.70 eV above the valence-band top and 1.80 eV below the conduction-band bottom. It takes more than one electron at once (negative U), and there the charge 0 lies 0.41 eV higher.", "Counting from the valence-band top, the study from r²SCAN's energies, in HSE06's gap of 6.51 eV on r²SCAN's structure, has (+1/−1) at 4.65 eV.", "At a charge of +1, it has 1 Si at 2.12 Å and 2 Y at 2.66 to 2.70 Å, where O had 1 Si at 1.63 Å and 2 Y at 2.29 to 2.34 Å, and lies 0.6 Å off the site. At a charge of −1, it has 2 Si at 2.72 to 2.86 Å, 6 Y at 2.73 to 3.77 Å and 8 O at 2.73 to 3.15 Å, where O had 1 Si at 1.63 Å, 2 Y at 2.29 to 2.34 Å and 3 O at 2.55 to 2.67 Å, and lies 2.0 Å off the site.", "The defect's own relaxation in HSE06 gained 0.03 eV at +1, 0.04 eV at 0 and 0.05 eV at −1.", "The following capture's numbers are only for information, and aren't settled, since one of its two states isn't counted as stable. At a charge of −1 the defect can capture a hole from the valence-band top, which frees 4.29 eV. The atoms then move, by 4.6 amu^½ Å in mass-weighted distance, and give 1.59 eV to phonons, so the emission peaks at 2.71 eV. Of that relaxation, 0.38 eV is the correction for the cell's size, mostly for the ions' polarisation beyond it. The motion and its forces are only those within the cell. By the forces that set off that motion, the phonons' mean energy is 65 meV, and so the Huang–Rhys factor is 25. That makes the band 0.75 eV wide at half its height in the cold, and 0.82 eV at 300 K. The two states' parabolas cross 1.2 eV up, which is the classical barrier to capture without light. Any error in HSE06's gap passes into these energies. This capture is at the level (0/−1), 4.29 eV above the valence-band top and 2.21 eV below the conduction-band bottom. That isn't among the levels above, since the state at a charge of 0 misses being stable by 0.41 eV where it comes nearest. In that state, with one unpaired electron and 38% of the atoms' spin on one Si, it has 2 Si at 2.60 to 3.06 Å, 8 O at 2.66 to 3.09 Å and 5 Y at 2.67 to 3.49 Å, where O had 1 Si at 1.63 Å, 2 Y at 2.29 to 2.34 Å and 3 O at 2.55 to 2.67 Å, and lies 1.6 Å off the site.", "The levels on the other sites are only for information, and are from r²SCAN's energies in the first supercell, counted from HSE06's valence-band top. On O1 it costs 1.39 eV less in mid-gap, and has (+1/0) at 5.57 eV; (0/−1) unsettled at 6.38 eV. On O3 it costs 0.13 eV less in mid-gap, and has (+1/−1) at 5.45 eV.", "At a charge of −1 it has moved so far that it is really an interstitial beside a vacancy. Only the nearest neighbours are listed, so longer bonds may be left out. An element's sites are numbered in the order in which the structure lists them.", "HSE06 often makes so wide a gap too narrow, by a few tenths of an eV or, in the widest, by over 2 eV, so levels may lie further from one edge or both than is given, and one just inside the true gap may be missed."]}, "run_times": {"this_property": ["Our DFT code, r²SCAN single point (32 atoms, 30 k-points): 17 s on 4 vCPUs (Intel Xeon 6975P-C).", "Our DFT code, HSE06 single point with band energies (32 atoms, 16 k-points, bands at 4 k-points): 2.1 min on 16 vCPUs (AMD EPYC).", "Our DFT code, r²SCAN single point with band energies (32 atoms, 60 k-points, bands at 4 k-points): 10 s on 16 vCPUs (AMD EPYC).", "Our DFT code, r²SCAN DFPT Γ-point phonons, permittivity and Born charges with their ground state (32 atoms, 30 k-points, further k-points of its own for the field's response): 86 s on 16 vCPUs (AMD EPYC).", "pydefect, finite-size charge corrections, 51 runs: 1 to 7 s each on 4 vCPUs, summing to 2.2 min.", "Its runs, timed or not, include those on the perfect crystal, and the semilocal search for the defect's structures."]}}